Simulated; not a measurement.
{"formula": "CeSiO4", "space_group": "I4_1/amd", "property": "point defect", "of": {"defect": "O vacancy"}, "method": {"name": "HSE06 supercell at one k-point, with the atoms held where r²SCAN left them after a search in PBEsol, and corrected for its size", "program": "VASP 6.6.1, with our DFT code for the band gap and the permittivities, and pydefect 0.10.1 for the correction", "known_error": "Seven anion vacancies' levels were 0.5 eV from measured ones on average."}, "notes": ["Charges from +2 to 0 were calculated, in a supercell of 72 atoms whose images lie 9.9 Å apart. There, at one mean-value k-point, away from Γ, VASP relaxed five defect structures with PBEsol, and then, with r²SCAN, the best at each charge that the defect held. A relaxation stops, often at its first step in the second functional, once it is predicted to gain under 4 meV more in the first or 8 meV in the second, and that gain is counted. One that runs out of steps may have up to 50 meV left. The size correction (after Kumagai and Oba) uses a static permittivity of 16 to 22 by axis.", "The remaining notes are on the crystal's structure and ground state.", "The gap in r²SCAN is typically 20 to 30% too narrow, by our tests."], "caution": "Some of these results are doubtful; see the notes after them.", "values": {"stable_charges": null, "transition_levels": null}, "structure": {"origin_choice": 2, "cell": {"a": 6.996, "c": 6.234}, "sites": [["Ce", "4a", 0, 0.75, 0.125], ["Si", "4b", 0, 0.25, 0.375], ["O", "16h", 0, 0.0712, 0.2066]], "relaxed_in": "r²SCAN", "starting_structure": "a measured one from the Crystallography Open Database"}, "ground_state": {"method": "r²SCAN", "program": "our DFT code", "energy_above_hull_meV_per_atom": 22, "magnetic_order": "none"}, "notes_on_the_results": {"notes": ["VASP then ran HSE06 on two of the defect's structures and on the perfect cell, with the atoms held. Those are the states that were stable in r²SCAN or might become so, and the hybrid hasn't tested any other charge. The valence-band top is the perfect cell's highest level, moved by r²SCAN's step from its k-point to the true top, and the gap of 3.2 eV is HSE06's by our DFT code.", "Its levels in HSE06 aren't settled, since not every run finished soundly.", "Counting from the valence-band top, the study from r²SCAN's energies, in the same gap, has (+2/+1) not settled; (+1/0) not settled. Not all of that study's levels are settled.", "These further numbers aren't settled. HSE06 has only a state at a charge of +2, and so no level."]}, "run_times": {"this_property": ["Our DFT code, r²SCAN single point (12 atoms, 4×4×4 k-mesh): 7 s on 4 vCPUs (Intel Xeon 6975P-C).", "Our DFT code, HSE06 single point with band energies (12 atoms, 4×4×4 k-mesh, bands at 3 k-points): 31 s on 16 vCPUs (Intel Xeon).", "Our DFT code, r²SCAN single point with band energies (12 atoms, 5×5×5 k-mesh, bands at 4 k-points): 8 s on 4 vCPUs (Intel Xeon).", "Our DFT code, r²SCAN DFPT Γ-point phonons, permittivity and Born charges with their ground state (12 atoms, 5×5×5 k-mesh, 6×6×6 k-mesh for the field's response in a reduced basis, 12×12×12 k-mesh for the sum of the electric susceptibility): 4.5 min on 16 vCPUs (Intel Xeon).", "pydefect, finite-size charge corrections, 12 runs: 1 to 5 s each on 4 vCPUs (AMD EPYC), summing to 36 s.", "Its runs, timed or not, include those on the perfect crystal, and the semilocal search for the defect's structures."]}}